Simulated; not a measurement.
{"step": "MoO2Br2* + SiH3* → MoO2Br* + SiH3Br*", "face": "Mo₃Si(110)", "about": "Part of a network of reactions for the thermal atomic layer deposition of Mo3Si on itself. The slab was cut from the crystal at rev-vdW-DF2's lattice (a = 4.891 Å), and is 6.7 Å thick, with its lowest 44% of atoms held and Si outermost. In rev-vdW-DF2 it had the lowest surface energy of 15 endings of 5 low-index faces that aren't polar, each in its smallest cell, at chemical potentials midway between those of the film's equilibria with its two neighbouring solids. In rev-vdW-DF2's tests of this slab with Cl, CO and an adatom, a finer k-mesh than the energies' moved an energy of adsorption by up to 0.008 eV (0.5%), a wider cell (where the site was the same) by 0.005 eV (0.3%), and more held layers by 0.05 eV (3.1%), where the percentages are of those energies' mean size.", "method": "Plane-wave PAW DFT in our DFT code. rev-vdW-DF2 made the structures and vibrations, from starts that learned potentials proposed, and r²SCAN+rVV10, optB88-vdW and RPBE are single points on those structures. optB88-vdW is close kin to rev-vdW-DF2, so their agreement shows little, and RPBE has no dispersion, so it binds large fragments too weakly. A star marks what is adsorbed. Each fragment is alone in its cell on a clean face, where a film that grows is crowded and rough. Energies are electronic, with no zero-point energy unless they say so. The slab is Mo48Si24, with its lowest 32 atoms held, in a cell of 1.35 nm² by 22.5 Å, with a dipole correction. Its k-mesh is 2×2 shifted for structures and 3×3 shifted for energies, which are extrapolated from a Gaussian smearing of 0.2 eV. Each energy had a search for lower electronic states. rev-vdW-DF2's also tested for a magnet, and the other methods have spin only where it found one. Wavenumbers are with the slab held still, so by the reduced mass the stretch of a bond to one of its atoms is too low, by up to about half where that atom is much the lighter. Reactants and products are each at their lowest found, and apart, from runs that aren't among those timed here. For a metal complex that any cycle doses, a whole silane, H2, O2, O3 and N2O, that is only among the forms in which it lands from the gas. Atoms count as bonded within 1.22 times the sum of their covalent radii plus 0.1 Å, and hollows of different stacking aren't told apart.", "search": "The learned potential PET-MAD began 36 scans and 80 guesses with the bonds half made, and refined the lowest, which it also tried at 24 other places. Another learned potential climbed from 32 copies of the lowest tops. DFT tried 3 of the lowest paths, and a lower one may exist. Moves between sites and conformers are taken to be faster than the step. One calculator jumped between all these structures, which is the likely cause of any warning on its trajectory's energy.", "known_errors": ["Against 15 barriers of small molecules on Ru, Rh, Ir and NiAl, derived from measurements (three are those of functionals that match molecular beams, one of them RPBE), the mean absolute error was 0.41 eV (46% of the mean size) in rev-vdW-DF2, 0.50 (55%) in r²SCAN+rVV10, 0.35 (39%) in optB88-vdW and 0.16 (18%) in RPBE. On average rev-vdW-DF2 put the 7 from the gas 0.56 eV (77%) too low, the 5 splittings on the surface 0.29 eV (31%) too low and the 3 recombinations 0.28 eV (22%) too high. In rev-vdW-DF2, 29 differences between them of over 0.2 eV (0.87 on average) were 58% off, and 86% had the right sign. So rev-vdW-DF2 missed our pass mark (0.2 eV and 25%, with differences under 50% off and 85% right in sign). RPBE met it. Trends between faces are barely tested. No measured case had a halogen, a precursor or a large ligand, or was on Mo or a silicide.", "In all 26 whole reactions that were checked against tabulated enthalpies (of metal halides, carbonyls and RuO₄), all four methods put the way from the gaseous precursor to the film too far uphill, by a mean 1.6 to 1.9 eV a molecule (47% to 57% of the mean size). Their spread doesn't show this error, and how it's shared among the steps is unknown.", "A random 162 steps were searched again on PET-MAD alone, about three times as hard and from another seed. In rev-vdW-DF2 its top was over 0.1 eV lower (about 14% of a typical barrier) in 24, and that much higher in 11. Only 10 of the lower ones were converged saddles that lead to the products, and those were at most 0.5 eV lower.", "As a test of the program alone, VASP made r²SCAN+rVV10 single points on the same structures for 1099 steps of smaller fragments without spin. Its barriers differed from our DFT code's by a mean 0.004 eV (0.6% of their mean size), and by at most 0.03."], "outcome": "The top is a saddle that was converged on DFT's forces, with a negative curvature along its mode. DFT relaxations from its two sides gave the structures before and after it. Those could stop at 0.05 eV/Å, so either may be a shelf and no true minimum.", "reaction_energy_eV": {"rev-vdW-DF2": 0.12, "r²SCAN+rVV10": 0.15, "optB88-vdW": 0.09, "RPBE": -0.34, "range": "0.49 eV, 280% of their mean size (0.06 eV without RPBE)", "signs": "differ, but only by RPBE's"}, "in_rev-vdW-DF2": {"apart": {"MoO2Br2*": "Mo to 3 Mo and 3 Si; Br to 1 Mo (×2); O to 1 Mo and 1 Si (×2)", "SiH3*": "Si to 2 Mo and 2 Si; H to 1 Mo (×2)", "MoO2Br*": "Mo to 3 Mo and 2 Si; Br to 1 Mo and 1 Si; O to 1 Si; O to 1 Mo and 1 Si", "SiH3Br*": "Si to 2 Mo and 2 Si; H to 1 Mo (×2)"}, "along_the_path": {"before": {"eV_against_the_top_on_the_structures_mesh": -0.94, "parting_Mo1–Br2_Å": 2.7, "forming_Br2–Si6_Å": 4.41, "bonded": "Mo to 3 Mo and 3 Si; Br to 1 Mo (×2); O to 1 Mo and 1 Si (×2); Si to 2 Mo and 2 Si; H to 1 Mo (×2)"}, "top": {"eV_against_the_top_on_the_structures_mesh": 0.0, "parting_Mo1–Br2_Å": 4.72, "forming_Br2–Si6_Å": 2.93, "bonded": "Mo to 3 Mo and 3 Si; Br to 1 Si; Br to 1 Mo; O to 1 Mo and 1 Si (×2); Si to 2 Mo and 2 Si; H to 1 Mo (×2)"}, "after": {"eV_against_the_top_on_the_structures_mesh": -0.21, "parting_Mo1–Br2_Å": 5.74, "forming_Br2–Si6_Å": 2.33, "bonded": "Mo to 3 Mo and 3 Si; Br to 1 Mo; O to 1 Mo and 1 Si (×2); Si to 2 Mo and 2 Si; H to 1 Mo (×2)"}}, "at_the_top": {"bonds_to_the_slab_Å": {"Mo1–Si(s)": [2.39, 2.96, 3.17], "Mo1–Mo(s)": [2.66, 2.73, 2.82], "Br2–Si(s)": [2.46], "Br3–Mo(s)": [2.92], "O4–Si(s)": [1.69], "O4–Mo(s)": [2.22], "O5–Si(s)": [1.71], "O5–Mo(s)": [2.25], "Si6–Mo(s)": [2.44, 2.53], "Si6–Si(s)": [2.56, 2.67], "H7–Mo(s)": [1.8], "H9–Mo(s)": [1.79]}, "own_bonds_Å": {"Mo1–Br3": 2.66, "Mo1–O4": 2.09, "Mo1–O5": 2.04, "Si6–H7": 1.74, "Si6–H8": 1.48, "Si6–H9": 1.8}, "bader_charge_e": -3.02, "bader_charges_e": {"Br2": -0.55, "Br3": -0.5, "O4": -1.36, "O5": -1.34, "Si6": 1.31, "H7": -0.47, "H8": -0.59, "H9": -0.4}, "work_function_eV": {"clean": 4.7, "with_it": 4.92}, "d_band_centre_of_the_bonded_atoms_when_clean_eV": -0.32, "largest_move_of_a_slab_atom_Å": 0.22, "wavenumbers_cm-1": "42i 41 64 71 102 119 152 184 194 199 204 236 297 343 442 465 489 532 563 576 625 654 823 1029 1612 1633 2212", "structure_Å": "Mo1 0.00 0.00 0.92; Br2 4.36 -1.09 2.37; Br3 -0.70 2.28 2.10; O4 -1.97 -0.63 1.18; O5 0.26 -2.00 1.20; Si6 7.11 -0.62 1.47; H7 7.85 -2.19 1.29; H8 7.41 -0.58 2.92; H9 6.50 1.06 1.36; Mo(s) -0.77 0.87 -1.55; Mo(s) 1.23 -0.56 -1.55; Mo(s) -1.24 -1.90 -0.47; Si(s) 1.43 1.69 0.03; Si(s) 9.17 0.25 0.01; Si(s) 1.26 -2.78 0.06; Si(s) 5.11 -1.33 0.03; Mo(s) -0.39 3.55 -0.51; Mo(s) 7.53 -2.18 -0.48; Mo(s) 6.79 0.91 -0.40"}}, "run_times": ["a search for a fragment's poses with the learned potential PET-MAD (77 atoms): 1,383 s on 16 vCPUs (AMD EPYC).", "a search for a step's saddles with the learned potential PET-MAD (81 atoms): 4,082 s on 16 vCPUs (AMD EPYC).", "rev-vdW-DF2 search for a saddle and its ends in our DFT code, with the learned potential PET-MAD choosing the steps, 2 runs (81 atoms): 617 to 3,794 s each on 16 vCPUs (AMD EPYC).", "rev-vdW-DF2 relaxation of a slab in our DFT code (72 atoms): 31 s on 16 vCPUs (AMD EPYC).", "rev-vdW-DF2 single point on a slab in our DFT code, with a search for lower electronic states, 3 runs (72 to 81 atoms): 19 to 456 s each on 16 vCPUs (AMD EPYC).", "r²SCAN+rVV10 single point on a slab in our DFT code, with a search for lower electronic states, 2 runs (72 to 81 atoms): 95 to 194 s each on 16 vCPUs (AMD EPYC).", "optB88-vdW single point on a slab in our DFT code, with a search for lower electronic states, 2 runs (72 to 81 atoms): 30 to 68 s each on 16 vCPUs (AMD EPYC).", "RPBE single point on a slab in our DFT code, with a search for lower electronic states, 2 runs (72 to 81 atoms): 39 to 63 s each on 16 vCPUs (AMD EPYC).", "searches for saddles and their ends with a learned potential, and not DFT (81 atoms): 14 s on one shared H100.", "rev-vdW-DF2 force constants of an adsorbate by finite differences in our DFT code, 2 runs (81 atoms): 413 to 631 s each on 16 vCPUs (AMD EPYC)."]}